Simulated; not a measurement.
{"formula": "BaScMg4", "space_group": "F-43m", "property": "Bader charges", "method": {"name": "r²SCAN, with Bader's analysis of the density", "program": "our DFT code", "known_error": "In our tests on over 100 crystals, our DFT code's and VASP's mean charges of an element differed by 0.01 e in the median, and by about 0.3 e at most, in perchlorates, where our DFT code's match a calculation with all the electrons."}, "notes": ["A Bader charge is not an oxidation state: in a salt it's usually smaller, and in an alloy it also counts how the atoms share the space.", "Our own script averages the atoms' charges, and gives any maximum of the density on a bond between two like atoms of a non-metal or metalloid to those atoms.", "Electrons between the atoms, as in an electride, count as an atom's unless the density has a maximum there."], "structure": {"cell": {"a": 8.76}, "sites": [["Ba", "4a", 0, 0, 0], ["Sc", "4c", 0.25, 0.25, 0.25], ["Mg", "16e", 0.6236, 0.6236, 0.6236]], "relaxed_in": "r²SCAN", "starting_structure": "a calculated one from the Alexandria database"}, "values": {"mean_charges_e": {"Ba": 0.85, "Sc": 0.77, "Mg": -0.4}, "mean_basin_volumes_Å3": {"Ba": 31.0, "Sc": 24.6, "Mg": 28.1}}, "ground_state": {"method": "r²SCAN", "program": "our DFT code", "energy_above_hull_meV_per_atom": 102, "magnetic_order": "none"}, "run_times": {"this_property": ["Our DFT code, r²SCAN single point with Bader charges (6 atoms, 8×8×8 k-mesh): 18 s on 4 vCPUs (Intel Xeon)."]}}